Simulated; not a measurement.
{"formula": "RbAgH2", "space_group": "I-42d", "property": "orbital make-up of the electronic states", "method": {"name": "r²SCAN, with Löwdin's projections of the states", "program": "our DFT code", "known_error": "In our tests on 61 crystals, our DFT code and VASP agreed within 0.05 eV on a centre and 1 point on a share nine times in ten, but another choice of orbitals often changes a share by 10 to 60% of itself, and typically moves a centre by 0.1 eV, or by 0.3 for an early metal's d and 0.7 for a metal's p."}, "notes": ["Our DFT code projects the states on free atoms' orbitals, made orthogonal by Löwdin's method, and our own script averages over energy, so counts and shares are approximate.", "A shell's centre is the mean energy of the middle 80% of its filled states, over all its element's atoms, and its marks are the means around their 10% and 90% points. Its count includes its share of the bonds, so a formally empty shell has one too.", "Energies are from the valence-band top, and states are counted down to −12 eV, or −17 for Rb 4p. A shell may have gaps between its marks, so its centre is a mean and needn't be a level. Weight in a distant band can pull a mark far out, and the centre too.", "The shares of the highest filled and the lowest empty state are means over any states that are degenerate with them. Those within 0.3 eV can differ, since a flatter band nearby can outweigh that state.", "These states are calculated without spin–orbit coupling, which would split Rb 4p.", "The remaining notes are on the crystal's structure and ground state.", "The gap in r²SCAN is typically 20 to 30% too narrow, by our tests."], "caution": "Some of these results are doubtful; see the notes after them.", "structure": {"cell": {"a": 5.876, "c": 8.097}, "sites": [["Rb", "4a", 0, 0, 0], ["Ag", "4b", 0, 0, 0.5], ["H", "8d", 0.4144, 0.25, 0.125]], "relaxed_in": "r²SCAN", "starting_structure": "a calculated one from the Alexandria database"}, "values": {"filled_shells": {"Rb 4p": {"electrons_per_atom": 6.0, "centre_eV": -11.84, "lower_mark_eV": -12.2, "upper_mark_eV": -11.5}, "Ag 4d": {"electrons_per_atom": 9.9, "centre_eV": -3.78, "lower_mark_eV": -5.4, "upper_mark_eV": -2.2}, "H 1s": {"electrons_per_atom": 1.5, "centre_eV": -3.36, "lower_mark_eV": -5.6, "upper_mark_eV": -0.5}}, "shares_within_0.3_eV_of_the_valence_band_top_percent": {"H 1s": 59, "Ag 4d": 30, "the rest": 11}, "shares_within_0.3_eV_of_the_conduction_band_bottom_percent": {"H 1s": 3, "Ag 4d": 1, "the rest": 95}, "shares_of_the_highest_filled_state_percent": {"H 1s": 61, "Ag 4d": 31, "the rest": 8}, "shares_of_the_lowest_empty_state_percent": {"the rest": 100}}, "ground_state": {"method": "r²SCAN", "program": "our DFT code", "energy_above_hull_meV_per_atom": 15, "magnetic_order": "none"}, "notes_on_the_results": {"notes": ["The highest energy at which Rb 4p holds most of the states is −11.46 eV, and the next band begins 5.25 eV above that.", "The rest of the states lies in shells that aren't named, such as most elements' outer s, or in no orbital, as between the atoms. At the conduction-band bottom it is so large that the named shells are a poor description. Most metals' empty p shells aren't projected on, so their neighbours' counts and shares take in part of that weight."]}, "run_times": {"this_property": ["Our DFT code, r²SCAN single point with density of states (8 atoms, 6×6×6 k-mesh, 13×13×13 k-mesh for the density of states): 15 s on 16 vCPUs (Intel Xeon)."]}}